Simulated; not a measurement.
{"formula": "VTe", "space_group": "P4/nmm", "property": "lattice thermal conductivity", "of": {"temperature_K": 300}, "method": {"name": "the phonons' Boltzmann equation with three-phonon, four-phonon and isotope scattering but none by spins, and wave-like tunnelling between branches, on forces from r²SCAN+rVV10", "program": "The DFT code, phono3py 4.13 and FourPhonon 1.3, with our own scripts for the force constants", "known_error": "In our test of r²SCAN+rVV10 near 300 K on 14 crystals of layers or chains, and none of molecules, it was typically a factor of 1.4 from the measured value, and mostly too high. None of those was a metal or a magnet, or held hydrogen."}, "notes": ["The conductivity is a mean over directions, for the perfect lattice as it is at 0 K, whether or not that survives to this temperature.", "The force constants were fitted to the forces in 70 randomly displaced supercells, without the long-range forces of Born charges, for which the crystal's gap in r²SCAN+rVV10 is too narrow.", "Across weak bonds the value is the least sure: in three layered crystals, other random supercells moved it by 11 to 24%, and the ratio of the best direction to the worst by up to 37%.", "The strongest bonds set the cubic forces' share, which says little of a loosely held atom.", "The carriers' medians are weighted by the heat that each mode carries, and that of the free path needn't be the product of the other two. These medians follow whichever modes still carry the heat, so more scattering can raise them.", "The carriers' speed along a direction is only its part that way, and the figures that name no direction are of the mean.", "Branches are counted from the lowest at each wavevector.", "The phonons' mesh has 3,971 wavevectors, and a listed mode's share of the heat is that of all its equivalent wavevectors together. The modes nearest Γ also stand for the longer waves that the mesh misses, so their shares, and those of the lowest frequencies, depend on the mesh.", "The grains' walls are taken to scatter every phonon. The values by axis within one grain have the bulk crystal's tunnelling.", "The heat capacity and the diffusivity too are the vibrations' alone.", "Wavevectors q are in the reciprocal axes of the conventional cell.", "The values leave out spin–orbit coupling.", "The remaining notes are on the crystal's structure and ground state.", "r²SCAN+rVV10 can choose the wrong magnetic order, or give one to a crystal that really has none."], "caution": "Some of these results are doubtful; see the notes after them.", "values": {"conductivity_W_per_m_K": 9.1, "conductivity_by_axis_W_per_m_K": {"a": 13, "b": 13, "c": 2.1}, "isotopically_pure_conductivity_W_per_m_K": 9.3, "conductivity_in_100_nm_grains_W_per_m_K": 5.8, "conductivity_by_axis_within_one_100_nm_grain_W_per_m_K": {"a": 8.2, "b": 8.2, "c": 0.93}, "frequency_below_which_heat_is_carried_in_100_nm_grains_cm-1": {"50%": 59, "90%": 241}, "percent_of_heat_by_the_lowest_three_branches_in_100_nm_grains": 73, "lattice_thermal_diffusivity_mm2_per_s": 6.0, "isochoric_heat_capacity_MJ_per_m3_K": 1.52, "heat_carriers": {"median_free_path_nm": 44, "median_speed_km_per_s": 1.7, "median_lifetime_ps": 22, "percent_of_heat_capacity_that_carries_half_the_heat": 4.4}, "heat_carriers_along_the_best_direction": {"median_speed_km_per_s": 1.5, "median_lifetime_ps": 21, "percent_of_heat_capacity_that_carries_half_the_heat": 3.4}, "heat_carriers_along_the_worst_direction": {"median_speed_km_per_s": 1.1, "median_lifetime_ps": 70, "percent_of_heat_capacity_that_carries_half_the_heat": 0.23}, "frequency_below_which_heat_is_carried_cm-1": {"50%": 47, "90%": 211}, "percent_of_heat_by_frequency_cm-1": {"0 to 50": 53, "50 to 100": 31, "100 to 150": 3, "150 to 200": 2, "200 to 250": 6, "250 to 300": 5}, "percent_of_heat_by_branch": {"1": 24, "2": 25, "3": 33, "4": 3, "5": 2, "6": 1, "7 to 12": 13}, "modes_that_carry_the_most_heat": [{"branch": 3, "at": "q = (1/19, 0, 0)", "equivalent_wavevectors": 4, "frequency_cm-1": 12, "speed_km_per_s": 2.8, "lifetime_ps": 470, "percent_of_heat": 3.4}, {"branch": 3, "at": "q = (2/19, 1/19, 1/11)", "equivalent_wavevectors": 16, "frequency_cm-1": 34, "speed_km_per_s": 3.1, "lifetime_ps": 61, "percent_of_heat": 1.4}, {"branch": 3, "at": "q = (1/19, 1/19, 1/11)", "equivalent_wavevectors": 8, "frequency_cm-1": 24, "speed_km_per_s": 3.2, "lifetime_ps": 90, "percent_of_heat": 1.3}, {"branch": 3, "at": "q = (1/19, 0, 1/11)", "equivalent_wavevectors": 8, "frequency_cm-1": 16, "speed_km_per_s": 2.5, "lifetime_ps": 130, "percent_of_heat": 1.3}, {"branch": 1, "at": "q = (1/19, 0, 1/11)", "equivalent_wavevectors": 8, "frequency_cm-1": 12, "speed_km_per_s": 1.7, "lifetime_ps": 230, "percent_of_heat": 1.1}, {"branch": 2, "at": "q = (1/19, 0, 0)", "equivalent_wavevectors": 4, "frequency_cm-1": 11, "speed_km_per_s": 2.4, "lifetime_ps": 200, "percent_of_heat": 1.0}, {"branch": 2, "at": "q = (1/19, 0, 1/11)", "equivalent_wavevectors": 8, "frequency_cm-1": 13, "speed_km_per_s": 2.2, "lifetime_ps": 120, "percent_of_heat": 0.9}, {"branch": 3, "at": "q = (2/19, 1/19, 0)", "equivalent_wavevectors": 8, "frequency_cm-1": 33, "speed_km_per_s": 3.2, "lifetime_ps": 65, "percent_of_heat": 0.8}], "heat_capacity_weighted_anharmonic_linewidth_percent_of_frequency": 0.8, "cubic_forces_at_classical_thermal_displacements_percent_of_harmonic": 16, "four_phonon_percent_of_heat_carrying_phonons_scattering": 8, "tunnelling_percent_of_conductivity": 0}, "structure": {"origin_choice": 2, "cell": {"a": 3.893, "c": 6.714}, "sites": [["V", "2a", 0.75, 0.25, 0], ["Te", "2c", 0.25, 0.25, 0.2773]], "relaxed_in": "r²SCAN+rVV10", "starting_structure": "a calculated one from the Alexandria database"}, "ground_state": {"method": "r²SCAN+rVV10", "program": "dft", "energy_above_hull_meV_per_atom": 307, "magnetic_order": "antiferromagnetic"}, "notes_on_the_results": {"notes": ["The forces are those of the antiferromagnetic state that was calculated, at 0 K. Its spins then have less symmetry than the crystal, so the fit averages the force constants over their domains, and misses the harmonic forces by 7.4%. Heat that the spins carry is left out, and so is their scattering of phonons. That scattering would lower the lattice's part, above all where the spins are disordered. In our test at 300 K, MnF₂, MnO and MnTe, and NiO and Fe₂O₃ with a U, came out at 0.7 to 1.4 times their measured conductivities, but Cr₂O₃ at 3.4 times.", "The conductivity would be 11% higher without four-phonon scattering, and 10% lower in the relaxation-time approximation.", "Our own correction for the longest sound waves, which phono3py's mesh samples poorly, gives 5% of the conductivity.", "By the fitted force constants, the lowest optical mode at Γ is 93 cm⁻¹, moving the atoms mostly perpendicular to c, with 93% of its kinetic energy on Te; and the lowest mode of the waves that double the cell, at Z, is 26 cm⁻¹, moving the atoms mostly perpendicular to c, with 71% of its kinetic energy on Te and 29% on V. Under 40 cm⁻¹ the fit can be off by tens of cm⁻¹, and can hide a weak instability.", "A separate calculation of its harmonic spectrum, by frozen waves, found no imaginary mode at its own wavevectors.", "The remaining notes are on the crystal's structure and ground state.", "The crystal's relaxation began in space group Pmmn with 4 atoms in the primitive cell, and ended within 0.03 Å of the higher symmetry of space group P4/nmm.", "The crystal lies 307 meV per atom above another structure of this formula, in space group P6_3/mmc.", "In its magnetic order, a distortion strains the crystal by up to 0.7%, which is averaged out in the structure that is given.", "Calculated moments can open a gap as narrow as this crystal's in one that is really a metal, as r²SCAN's do in TaSe₂, though a real gap may also be wider."]}, "run_times": {"this_property": ["Drawing of randomly displaced supercells: 1 s on 4 vCPUs (Intel Xeon).", "r²SCAN+rVV10 single point, 74 runs (spin-polarised): from 39 s (24 atoms, 32 k-points) to 3.0 min (40 atoms, 30 k-points) on 16 vCPUs (AMD EPYC), summing to 2.0 h.", "phono3py and FourPhonon, phonon Boltzmann transport with three-phonon scattering and randomly sampled four-phonon processes, after a fit of force constants to given forces (4 atoms, 3,971 three-phonon q-points): 3.6 min on 16 vCPUs (AMD EPYC).", "Together these used 33 vCPU-hours."]}}